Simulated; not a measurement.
{"formula": "VNi14Si", "space_group": "P4/mmm", "property": "magnetocrystalline anisotropy and orbital moments", "method": {"name": "r²SCAN with spin–orbit coupling, by second variation with a local stand-in for r²SCAN's exchange–correlation kernel in the spins' response", "program": "dft", "known_error": "On 20 ferromagnetic metals in our tests, given their measured structures and orders, it had the measured easy direction for 15 and the anisotropy constant within a factor of two for 10, but another order can reverse its sign."}, "notes": ["Orbital moments are means over a site's atoms, within atomic spheres, in second variation, and positive where parallel to the atom's spin.", "The anisotropy field is 2K/M, the magnetic hardness is √(K/μ₀M²), and the bound on the energy product is for a coercivity as large as that field.", "The finest k-mesh has 1,728 points, with 101 empty bands and a smearing of 0.1 eV.", "The anisotropy is for 0 K, and includes the dipolar energy. We haven't tested the orbital moments against measurements.", "The remaining notes are on the crystal's structure and ground state.", "r²SCAN can give a metal moments that are too large, or that the real one lacks, and can choose the wrong order."], "caution": "Some of these results are doubtful; see the notes after them.", "structure": {"cell": {"a": 4.941, "c": 6.941}, "sites": [["V", "1a", 0, 0, 0], ["Ni", "1b", 0, 0, 0.5], ["Ni", "1d", 0.5, 0.5, 0.5], ["Ni", "2e", 0, 0.5, 0.5], ["Ni", "2f", 0, 0.5, 0], ["Ni", "8r", 0.2514, 0.2514, 0.2488], ["Si", "1c", 0.5, 0.5, 0]], "relaxed_in": "r²SCAN", "starting_structure": "a calculated one from the Alexandria database"}, "values": {"anisotropy_constant_MJ_per_m3": 0.12, "anisotropy_energy_meV_per_magnetic_atom": 0.0096, "easy_axis": "c", "direction_is_clear_of_the_k_point_error": true, "anisotropy_field_T": 0.72, "magnetic_hardness_parameter": 0.93, "bound_on_the_energy_product_kJ_per_m3": 34, "spin_magnetisation_T": 0.41, "orbital_moments_μB": {"spins along c": {"V": -0.012, "Ni1": 0.07, "Ni2": 0.074, "Ni3": 0.037, "Ni4": 0.008, "Ni5": 0.027}, "spins along a": {"V": -0.007, "Ni1": 0.079, "Ni2": 0.068, "Ni3": 0.044, "Ni4": 0.011, "Ni5": 0.023}}}, "ground_state": {"method": "r²SCAN", "program": "dft", "energy_above_hull_meV_per_atom": 33, "magnetic_order": "ferrimagnetic"}, "notes_on_the_results": {"notes": ["In the calculated order, spins are opposed in all of the Ni5–V pairs at 2.46 Å and in none of the Ni3–Ni5 pairs at 2.47 Å. An element's sites are numbered as they come in the structure. The real crystal's pattern can be another.", "Spin–orbit coupling is added to the collinear state by second variation. In r²SCAN the spin moments within atomic spheres are V −0.61, Ni1 0.90, Ni2 0.75, Ni3 0.73, Ni4 0.24, Ni5 0.47 μB. The magnetic atoms are taken to be those of V, Ni1, Ni2, Ni3 and Ni5.", "The easy axis is c. Spins at right angles to it, along a, cost 0.0096 meV per magnetic atom more, so K = 0.118 MJ/m³, to within about 0.055 from the k-points and their smearing.", "In meV per magnetic atom, the energy along a less that along c is made of +0.0125 from spin–orbit coupling in second variation and −0.0029 from the dipolar fields of every atom's moment (without a sample's shape). Half the change in each element's spin–orbit energy is V −0.0006, Ni +0.0118, Si +0.0004. That splits what two elements cause together equally between them, and would add up to the first part if second order were exact.", "The DFT code's own check of how the spins respond is poor here, so second variation may be far off a self-consistent result."]}, "run_times": {"this_property": ["r²SCAN single point with force-theorem magnetic anisotropy, 2 runs (16 atoms, 216 k-points, spin-polarised): 62 s and 3.4 min (1,728-point k-mesh for the non-self-consistent bands) on 16 vCPUs (Intel Xeon).", "pymatgen, Ewald sums of magnetic dipoles: 1 s on 4 vCPUs (AMD EPYC).", "Together these used 71 vCPU-minutes."]}}